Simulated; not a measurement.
{"formula": "Sr3Zn3Al", "space_group": "C2/m", "property": "orbital make-up of the electronic states", "method": {"name": "r²SCAN, with Löwdin's projections of the states", "program": "our DFT code", "known_error": "In our tests on 61 crystals, our DFT code and VASP agreed within 0.05 eV on a centre and 1 point on a share nine times in ten, but another choice of orbitals often changes a share by 10 to 60% of itself, and typically moves a centre by 0.1 eV, or by 0.3 for an early metal's d and 0.7 for a metal's p."}, "notes": ["Our DFT code projects the states on free atoms' orbitals, made orthogonal by Löwdin's method, and our own script averages over energy, so counts and shares are approximate.", "A shell's centre is the mean energy of the middle 80% of its filled states, over all its element's atoms, and its marks are the means around their 10% and 90% points. Its count includes its share of the bonds, so a formally empty shell has one too.", "In our tests against measurement (in arXiv:1505.05245 and arXiv:2007.11150), r²SCAN put the d states of Zn and Cd 1.6 to 3.2 eV too high.", "Energies are from the Fermi level, and states are counted down to −17 eV. A shell may have gaps between its marks, so its centre is a mean and needn't be a level. Weight in a distant band can pull a mark far out, and the centre too.", "Densities of states are of both spins, and are converged to about 5%, except beside narrow peaks and in dips. Those at the Fermi level are averaged over about 0.1 eV, so beside a steep edge they take in its tail.", "The rest of the states lies in shells that aren't named, such as most elements' outer s, or in no orbital, as between the atoms. Most metals' empty p shells aren't projected on, so their neighbours' counts and shares take in part of that weight.", "The empty d shell of Sr is projected on for the shares, and not for the counts.", "The d shell of Sr is wide enough to take in part of the neighbours' states, so its weight at the Fermi level can be too high."], "caution": "The crystal's structure or ground state is in some doubt; see the notes after the results.", "values": {"filled_shells": {"Zn 3d": {"electrons_per_atom": 10.0, "centre_eV": -7.27, "lower_mark_eV": -7.5, "upper_mark_eV": -7.1}, "Al 3p": {"electrons_per_atom": 3.4, "centre_eV": -1.76, "lower_mark_eV": -5.0, "upper_mark_eV": -0.3}}, "states_at_the_fermi_level_per_eV_per_atom": 0.64, "mean_states_per_eV_per_atom_in_ranges_from_the_fermi_level": {"−1.5 to 0 eV": 0.55, "−0.3 to 0 eV": 0.65, "0 to 0.3 eV": 0.65, "0 to 1.5 eV": 0.66}, "shares_at_the_fermi_level_percent": {"Sr 4d": 53, "Al 3p": 15, "Zn 3d": 1, "the rest": 31}, "states_at_the_fermi_level_per_eV_per_atom_of_its_element": {"Sr 4d": 0.79, "Zn 3d": 0.008, "Al 3p": 0.68}}, "structure": {"cell": {"a": 11.499, "b": 4.674, "c": 15.745, "beta": 110.76}, "sites": [["Sr", "4i", 0.0384, 0, 0.3901], ["Sr", "4i", 0.104, 0, 0.9212], ["Sr", "4i", 0.2622, 0, 0.2352], ["Zn", "4i", 0.3597, 0, 0.4594], ["Zn", "4i", 0.4074, 0, 0.9204], ["Zn", "4i", 0.4327, 0, 0.7621], ["Al", "4i", 0.2519, 0, 0.6005]], "relaxed_in": "r²SCAN", "starting_structure": "a calculated one from the Alexandria database"}, "ground_state": {"method": "r²SCAN", "program": "our DFT code", "energy_above_hull_meV_per_atom": 13, "magnetic_order": "ferromagnetic", "kind_of_order_is_decided_in_this_method": false}, "notes_on_the_results": {"notes": ["Within 1.5 eV of the Fermi level the density of states, per eV and atom and averaged over about 0.1 eV, is highest (0.74) at the upper end of that range. Within 1.5 eV of the Fermi level it is lowest (0.36) at −1.30 eV.", "The remaining notes are on the crystal's structure and ground state.", "The magnetic order is undecided, since no order with opposed spins was tried. DFT often gives a metal weak moments that the real one lacks, so this one's may not be real."]}, "run_times": {"this_property": ["Our DFT code, r²SCAN single point with density of states, 2 runs (14 atoms, 8×8×8 k-mesh, 15×15×15 k-mesh for the density of states, spin-polarised): 7.8 to 8.9 min each on 16 vCPUs (AMD EPYC).", "Our DFT code, r²SCAN single point with density of states, 2 runs (14 atoms, 13×13×13 k-mesh, 15×15×15 k-mesh for the density of states, spin-polarised): 11 to 12 min each on 32 vCPUs (AMD EPYC).", "Together these used 17 vCPU-hours.", "Of these, the runs added for the analysis of the shells (methods run: r²SCAN) used 8.4 vCPU-hours.", "Of these, the runs added for the analysis of the Fermi level (methods run: r²SCAN) used 8.5 vCPU-hours.", "A calculation may also rest on runs that weren't added for it."]}}